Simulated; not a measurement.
{"property": "adsorption energy", "adsorbate": "HfCl4", "adsorbate_name": "hafnium tetrachloride", "adsorbate_formula": "Cl4Hf", "surface": "bare Ta(110)", "series": ["Adsorption of compounds of Hf on bare Ta(110), changing the ligands", "Adsorption of the compounds MCl4 on bare Ta(110), changing the central atom M", "Adsorption of HfCl4 on the close-packed faces of bare metals, changing the metal"], "definition": "The energy of the slab with one adsorbate, less those of the relaxed clean slab and the free adsorbate, so that a negative one means binding. It has no zero-point, thermal or spin–orbit term.", "method": "Plane-wave PAW DFT, with a dipole correction and Gaussian smearing of 0.2 eV, extrapolated to none. r²SCAN+rVV10 relaxed the slabs at a cutoff of 570 eV with a shifted 3×3 mesh. rev-vdW-DF2 and vdW-DF2 each relaxed the lowest structure and its references again, with no search of its own (so a looser form may be lower in it) and with the slab scaled to its own lattice, at 510 eV (570 for vdW-DF2). The free adsorbate is in a box, at Γ with 0.01 eV of smearing. The DFT code's cutoffs are the middle of a smooth edge, and its single points have its search for lower electronic states. The slab's runs have no spin.", "slab": "The slab was cut from the bulk crystal, with 4 atomic layers. The lowest 2 are held at the bulk's places. Its cell has 64 Ta, and one adsorbate on one side, which is 0.81 per nm².", "search": "The learned potential PET-MAD with D3 and another learned potential proposed poses from 208 starts and 48 further moves. DFT took a few steps in 10 trials, and went on to relax 5. The search was for the whole molecule, and didn't look for its reactions, whose products may lie much lower. Starts were put in contact, so a barrier may lie between the gas and a structure here.", "known_errors": "Against 16 measured energies of NH₃ and small organic molecules on Cu, Ag, Au and Pt, r²SCAN+rVV10 failed our check. It missed them by 0.22 eV on average (31% of their mean), always binding too strongly, and changes between like cases by 0.22 eV (42%). The other methods' errors in the energies were 11% in rev-vdW-DF2, 34% in vdW-DF2 and 55% in RPBE (4 cases). None of those adsorbates had Cl or Hf. Against the RPA on its own structures, on Cu, Ru, Mo and TiN, r²SCAN+rVV10 bound molecules more strongly by 0.42 eV on average (44%, in 38 cases), and atoms and radicals by 0.45 eV (12%, in 17). rev-vdW-DF2 did so by 21% and 13%. In 70 random cases, two searches that were at least as thorough as this one differed by over 0.05 eV in five (by up to 1.2 eV, or about 50%), and in a sixth only one of them found a minimum with the molecule whole. So a lower structure is missed in a few per cent or more. In 25 cases, 1.3 to 2 times the area moved the energy by 0.02 eV on average (1%), and 0.19 at most. On ten metallic faces two more held layers moved CO's and O's energies by 0.06 eV on average (2%), and by 0.13 at most.", "doubts": ["Some of these results are doubtful; see the notes after them."], "adsorption_energy_eV": {"r²SCAN+rVV10": -3.45, "rev-vdW-DF2": -2.89, "vdW-DF2": -1.59}, "agreement": "The 3 functionals agree on the sign. They span 1.86 eV, or 54% of r²SCAN+rVV10's value.", "in_r²SCAN+rVV10": {"geometry": {"about": "A bond here is a distance within 0.4 Å of the sum of two covalent radii, or 0.3 Å with H.", "binding": "Its Hf is bonded to 2 Ta of the surface; 2 of its Cl are each bonded to 1 Ta of the surface; 2 of its Cl are each bonded to 3 Ta of the surface.", "bonds_to_the_surface": {"adsorbate Hf (which had bonds to 4 Cl) to surface Ta": {"ang": [2.76, 2.76], "bond_index_ICOBI": [0.71, 0.71]}, "adsorbate Cl (which had bonds to 1 Hf) to surface Ta": {"ang": [2.59, 2.59, 2.61, 2.61, 2.69, 2.69, 2.69, 2.69], "bond_index_ICOBI": [0.38, 0.38, 0.26, 0.25, 0.26, 0.26, 0.26, 0.26]}}, "height_of_its_lowest_Cl_over_the_outermost_Ta_ang": 1.95, "its_most_changed_bonds_free_and_adsorbed_ang": {"Hf–Cl": [[2.3, 2.832], [2.3, 2.83], [2.3, 2.468], [2.3, 2.468]]}, "largest_move_in_the_slab_but_for_H_ang": {"Ta": 0.27}, "shortest_distance_to_its_periodic_images_ang": 6.33}, "parts_of_the_energy_eV": {"straining_the_slab": 0.7, "straining_the_adsorbate": 4.54, "between_its_periodic_images_without_the_slab": 0.0, "joining_the_two_in_those_shapes": -8.69}, "rVV10's_term_within_the_whole_eV": -0.79, "bader_charges_e": {"net_on_the_adsorbate's_atoms": -1.59, "at_its_closest_bonds_before_and_after": {"adsorbate Hf (which had bonds to 4 Cl)": [2.39, 1.38], "adsorbate Cl (which had bonds to 1 Hf)": [-0.6, -0.71], "surface Ta": [-0.13, 0.04]}}, "dipole_of_the_free_adsorbate_debye": 0.01, "work_function_clean_and_covered_eV": [4.98, 4.26], "d_band_centre_of_the_clean_site_from_the_fermi_level_eV": {"Ta": 1.24}, "vibrations": {"about": "Harmonic and unscaled. The slab is fixed but for atoms bonded to the adsorbate (unless 6.5 or more times as heavy as their partner), so some modes are partly the slab's. The zero-point change is with all of it fixed. The adsorbed list has only modes with over 12% of their kinetic energy on the adsorbate. Modes against the surface are rough, and those under 100 cm⁻¹ aren't listed.", "free_per_cm": [398, 396, 396, 383, 103, 103, 103, 103, 103], "adsorbed_per_cm": [287, 279, 230, 229, 195, 166, 163, 152, 149, 143, 137, 135, 129, 128, 119, 114, 105, 101], "change_of_zero_point_energy_on_adsorption_eV": 0.01}, "other_relaxed_structures": [{"binding": "Its Hf is bonded to 1 Ta of the surface; 2 of its Cl are each bonded to 1 Ta of the surface; 2 of its Cl are each bonded to 2 Ta of the surface.", "closest_bonds": ["adsorbate Hf (which had bonds to 4 Cl) to surface Ta, 2.58 Å", "adsorbate Cl (which had bonds to 1 Hf) to surface Ta, 2.56 Å"], "energy_from_the_same_zero_eV": -3.27}, {"binding": "Its Hf is bonded to 3 Ta of the surface; 3 of its Cl are each bonded to 3 Ta of the surface.", "closest_bonds": ["adsorbate Hf (which had bonds to 4 Cl) to surface Ta, 2.79 Å", "adsorbate Hf (which had bonds to 4 Cl) to surface Ta, 3.01 Å"], "energy_from_the_same_zero_eV": -3.26}, {"binding": "It is split into Cl3Hf (bonded to the surface's Ta) and Cl (bonded to the surface's Ta). Within the adsorbate 1 Hf–Cl bond opened.", "energy_from_the_same_zero_eV": -3.45}], "structure": {"about": "In Å, from the slab's nearest atom, with z along the outward normal.", "cell_ang": [[11.41, 0.0, 0.0], [-3.803, 10.757, 0.0], [0.0, 0.0, 28.0]], "adsorbate": ["Hf 0.50 2.65 2.02", "Cl -2.17 3.54 1.71", "Cl 0.17 0.27 2.57", "Cl 3.17 1.76 1.71", "Cl 0.84 5.03 2.57"], "nearest_atoms_of_the_slab": ["Ta 0.00 0.00 0.00", "Ta 1.01 5.29 0.00", "Ta 1.89 2.68 -0.37", "Ta -0.88 2.62 -0.37", "Ta -3.83 2.64 -0.20", "Ta -1.91 5.40 -0.22", "Ta 4.84 2.66 -0.20", "Ta 2.92 -0.11 -0.22", "Ta -4.78 5.35 -0.29", "Ta 5.79 -0.06 -0.29"]}}, "as_the_other_functionals_relaxed_it": {"rev-vdW-DF2": {"lattice_longer_by_percent": 0.2, "bond_from_its_Hf_to_Ta_ang": 2.77}, "vdW-DF2": {"lattice_longer_by_percent": 2.7, "bond_from_its_Hf_to_Ta_ang": 2.87}}, "orbital_levels_from_the_vacuum_eV": {"about": "An empty level within 1.2 eV of the vacuum is left out.", "r²SCAN+rVV10": {"free_adsorbate": {"highest_filled": -8.66, "lowest_empty": -2.77}}}, "notes_on_the_results": {"doubts": ["It counts as whole, but has 2 Hf–Cl bonds stretched by over 18%, and so has gone part of the way to a reaction."]}, "runs_below": "They are those on the slab with its adsorbate, and any that ran out of memory. The references' had like inputs, and are left out with their warnings. The first steps were stopped after six on purpose, which the DFT code can call a failure.", "run_times": ["relaxations with a learned potential, and not DFT (69 atoms): 8 s on one shared H100.", "search for poses with the learned potential PET-MAD-S 1.6.0 and D3 (69 atoms): 443 s on 16 vCPUs (AMD EPYC).", "run in the DFT code that needed more memory, 11 runs: 179 to 841 s each on 8 vCPUs (AMD EPYC).", "r²SCAN+rVV10 first steps from several poses in the DFT code, 3 runs (69 atoms): 813 to 1,909 s each on 16 vCPUs (AMD EPYC).", "r²SCAN+rVV10 relaxation, 2 runs (69 atoms): 422 to 866 s each on 16 vCPUs (AMD EPYC).", "r²SCAN+rVV10 forces at displaced structures, for vibrations, in the DFT code (69 atoms): 15,052 s on 16 vCPUs (AMD EPYC).", "r²SCAN+rVV10 single point, 4 runs (69 atoms): 363 to 750 s each on 16 vCPUs (AMD EPYC).", "rev-vdW-DF2 relaxation (69 atoms): 320 s on 16 vCPUs (AMD EPYC).", "rev-vdW-DF2 single point (69 atoms): 162 s on 16 vCPUs (AMD EPYC).", "vdW-DF2 relaxation (69 atoms): 747 s on 16 vCPUs (AMD EPYC).", "vdW-DF2 single point (69 atoms): 130 s on 16 vCPUs (AMD EPYC)."]}